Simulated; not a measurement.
{"formula": "SrZrGeO5", "space_group": "C2/c", "property": "large polarons", "method": {"name": "r²SCAN, by Fröhlich's model and Feynman's solution of it, from the band masses, the Born charges and the vibrations at Γ", "program": "dft", "known_error": "In our tests on six simple semiconductors and halides, the electrons' coupling lay within 20% of the value that follows from measurements in five (listed by Devreese, arXiv:cond-mat/0004497) and was half of it in CuCl (whose measured phonon we took from memory), and holes, edges of d or f bands and compounds of Pb, Bi or Po weren't tested."}, "notes": ["Masses are in electron masses, at the polar phonons' energy from each band edge, and α is the Fröhlich coupling. The model leaves out short-range forces, which can trap a carrier whatever its α.", "The remaining notes are on the crystal's structure and ground state.", "The gap in r²SCAN is typically 20 to 30% too narrow, by our tests."], "structure": {"cell": {"a": 6.985, "b": 9.364, "c": 7.526, "beta": 113.27}, "sites": [["Sr", "4e", 0, 0.3311, 0.25], ["Zr", "4a", 0, 0, 0], ["Ge", "4e", 0, 0.6822, 0.25], ["O", "4e", 0, 0.0754, 0.25], ["O", "8f", 0.1017, 0.2104, 0.6155], ["O", "8f", 0.184, 0.4344, 0.9128]], "relaxed_in": "r²SCAN", "starting_structure": "a calculated one from the Alexandria database"}, "values": {"electron_frohlich_coupling": 2.62, "electron_polaron_binding_meV": 164, "electron_polaron_mass_m_e": 0.96, "hole_frohlich_coupling": 5.22, "hole_polaron_binding_meV": 348, "hole_polaron_mass_m_e": null, "mean_longitudinal_polar_phonon_meV": 60}, "ground_state": {"method": "r²SCAN", "program": "dft", "energy_above_hull_meV_per_atom": 0, "magnetic_order": "none"}, "notes_on_the_results": {"notes": ["ε∞ is 3.60 and ε₀ is 18.5, and 1/ε∞ − 1/ε₀, as a mean over directions, is 0.221. The longitudinal polar modes that screen most lie between 24 and 101 meV. One mean stands for them only roughly.", "Electrons, at Γ: the conductivity mass is 0.57, and α uses ⟨√m⟩² = 0.55. Summed over the polar modes, α is 2.62, and with a mean phonon of 60 meV the length √(ħ/2mω) is 10.7 Å. The polaron is bound by 164 meV, and its mass is 0.96.", "Holes, at Γ: the conductivity mass is 1.1, and α uses ⟨√m⟩² = 2.3. Summed over the polar modes, α is 5.22, and with a mean phonon of 62 meV the length √(ħ/2mω) is 5.2 Å. The polaron is bound by 348 meV, and its mass is 19. With the band's anisotropy, the coupling adds to the polaron's mass, to first order, as α = 9.91 would in a round band. By direction and band, the masses run from about 0.33 to 19 or more, so one mass stands for them only roughly. The polaron's mass counts as no value, since at so strong a coupling it rises steeply with any error in α, and the carrier may trap itself. The conductivity mass and the polaron's mass are unsure, since they depend on how the band is interpolated and averaged between the calculated directions.", "Each band within 0.12 eV of an edge is calculated out to 0.4 Å⁻¹ from it, and interpolated smoothly between the calculated directions. The conductivity mass is from the carriers' mean squared speed in those bands, by Boltzmann's weights. Their kT is set to two fifths of the phonons' energy, so that a parabolic band's current would be carried at that energy.", "For the coupling and the range of masses, a band is taken as a parabola in each direction, which understates α and the polaron's mass where it flattens further out. Where it doesn't reach the phonons' energy, the parabola is fitted where it comes nearest to that, and is rough. In the coupling, a split-off band counts by its Boltzmann factor at 300 K, or is left out if it's over 0.04 eV away and flat in some direction. A polaron's mass is the conductivity mass times the factor that Feynman's whole solution gives for the ellipsoid that best fits its band."]}, "run_times": {"this_property": ["r²SCAN DFPT Γ-point phonons, permittivity and Born charges with their ground state (16 atoms, 45 k-points, further k-points of its own for the field's response): 41 s on 16 vCPUs (AMD EPYC).", "r²SCAN single point with band energies (16 atoms, 45 k-points, bands at 105 k-points): 9 s on 16 vCPUs (AMD EPYC).", "Together these used 13 vCPU-minutes."]}}